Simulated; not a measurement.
{"formula": "Cs2CaCrI6", "space_group": "C2/m", "property": "effective masses", "method": {"name": "r²SCAN+U+rVV10 without spin–orbit coupling or phonons, as the bare bands' conductivity masses, averaged over each edge's carriers at 300 K", "program": "The DFT code and BoltzTraP2 26.3.1"}, "notes": ["A carrier's mass is the harmonic mean over directions.", "The distance to the next band is the least at one k-point, among the states within 0.1 eV of the edge.", "Spin–orbit coupling on its heavy atoms can change the masses markedly.", "The moments are held in their order, which a real crystal may have lost at 300 K. Another order, even of nearly the same energy, can halve or double a heavy mass.", "Values are capped at 50 mₑ. A heavier mass is only rough, and the interpolation's noise can make it far too light.", "These masses can depend strongly on the U, and with the same U two codes differed by a quarter in one of our tests. Real carriers in such a crystal may hop as small polarons, which are left out.", "The remaining notes are on the crystal's structure and ground state.", "In our tests on five chlorides and bromides, the gap in r²SCAN with a U was up to 1.5 eV too narrow.", "r²SCAN+U+rVV10 can choose the wrong magnetic order, or give one to a crystal that really has none.", "With a U, an order of the d orbitals can distort a crystal far more than it really does."], "caution": "Some of these results are doubtful; see the notes after them.", "values": {"electron_mass_mₑ": 3.1, "electron_masses_by_direction_mₑ": {"along b": 1.1, "along a": 17, "normal to the ab plane": "over 50"}, "electron_density_of_states_mass_mₑ": 5.2, "effective_density_of_conduction_states_at_300_K_per_cm3": 2.9e+20, "distance_to_the_next_conduction_band_of_its_spin_eV": 2.03, "hole_mass_mₑ": 3.8, "hole_masses_by_direction_mₑ": {"along a": 1.5, "along b": 7.4, "normal to the ab plane": "over 50"}, "hole_density_of_states_mass_mₑ": 4.1, "effective_density_of_valence_states_at_300_K_per_cm3": 2.1e+20, "distance_to_the_next_valence_band_of_its_spin_eV": 0.89}, "structure": {"cell": {"a": 14.348, "b": 8.091, "c": 7.286, "beta": 94.18}, "sites": [["Cs", "4i", 0.3269, 0, 0.2644], ["Ca", "2a", 0, 0, 0], ["Cr", "2c", 0, 0, 0.5], ["I", "4i", 0.1781, 0, 0.7901], ["I", "8j", 0.0804, 0.2466, 0.2935]], "relaxed_in": "r²SCAN+U+rVV10 (U = 1 eV on Cr)", "starting_structure": "a calculated one from the Alexandria database"}, "ground_state": {"method": "r²SCAN+U+rVV10", "program": "dft", "energy_above_hull_meV_per_atom": 12, "magnetic_order": "antiferromagnetic", "kind_of_order_is_decided_in_this_method": false}, "notes_on_the_results": {"notes": ["Electrons: 1.09 mₑ along b, 17.4 along a and 550 normal to the ab plane, with a harmonic mean of 3.07. Their density-of-states mass, with all bands and valleys, is 5.17 mₑ. At the edge's own wavevector, the next band of its spin lies 2.23 eV higher. Among the states within 0.1 eV of the edge, that vertical distance falls to about 2.03 eV.", "Holes: 1.54 mₑ along a, 7.37 along b and 170 normal to the ab plane, with a harmonic mean of 3.79. Their density-of-states mass, with all bands and valleys, is 4.11 mₑ. At the edge's own wavevector, the next band of its spin lies 0.98 eV lower. Among the states within 0.1 eV of the edge, that vertical distance falls to about 0.89 eV.", "The gap of these bands, 1.06 eV, is well under HSE06's, 2.36, but HSE06 can overstate the gaps of such compounds, so either may be the nearer.", "The magnetic cell is twice as large as the crystal's primitive cell. That folds the bands, so the next band can be the same one, brought from another wavevector.", "The remaining notes are on the crystal's structure and ground state.", "The crystal's relaxation began in space group P-3m1 with 10 atoms in the primitive cell, and didn't keep that symmetry.", "The magnetic order is undecided, since the lowest states are too close to rank with confidence."], "on_the_method": {"known_error": "We have no test on magnets or on bands as narrow as its electrons' and holes', whose masses depend strongly on the functional and the U, and whose real carriers often hop as small polarons."}}, "run_times": {"this_property": ["r²SCAN+U+rVV10 single point with band energies, 5 runs (20 atoms, 48 k-points, spin-polarised): from 92 s (bands at 21 k-points) to 7.0 min (bands at 320 k-points) on 16 vCPUs (Intel Xeon), summing to 23 min.", "BoltzTraP2, band interpolation and Boltzmann transport (20 atoms, 4 bands, 314 irreducible k-points): 3 s on 4 vCPUs (AMD EPYC).", "Together these used 6.1 vCPU-hours."]}}